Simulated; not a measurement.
{"film": "amorphous Ga–Zn oxide (Ga:Zn = 5:1)", "defect": "one added H", "method": "Plane-wave PAW DFT in VASP 6.6.1, with the potentials In_d, Ga_d_GW, Zn, O and H, at 450 eV, in a periodic amorphous cell of about 72 metal atoms, made self-consistent at the one k-point (¼, ¼, ¼). Each run begins with a rough one in PBEsol, which in a charged cell gives a BRMIX warning, as it starts from neutral atoms. Every run is a single point at a structure that r²SCAN relaxed in our DFT code, in a cell that a learned potential had quenched. A defect's structure is a minimum from a search about one site. It needn't be the lowest there, nor its charge the stable one. The cell has one defect for about 100 O, and a uniform background cancels any charge. Its O are matched to the perfect film's by the least movement, which also names any vacant site, and a distance from the defect is from the nearest of that site and its H. r²SCAN and LAK are meta-GGAs, and HSE06 is a screened hybrid. A shift is a core electron's binding energy, as XPS sees it, less its element's mean in the perfect cell. An initial-state shift has no hole, and is that of the depth of r²SCAN's 1s level, for the metals too. A shift with the hole comes from the cost in total energy of taking an electron from one atom's O 1s, In 3d, Ga 2p or Zn 2p shell and out of the cell, while the valence electrons relax, without spin, and the atoms and the other core electrons are held. That cost less the 1s level's depth is set against its mean over eight O, or two atoms of that metal, drawn at random from the perfect cell, and the difference is added to the initial-state shift. A defect's cell is aligned with the perfect one on the levels of the half of the atoms that lie furthest from the defect. The atoms described are any hydroxyl's O, the nearest metal to any H on metal and, where electrons are trapped, the nearby metal or pair of metals whose spheres gain most s electrons in r²SCAN. Beside an H, those must also match the metals that hold the electrons in our DFT code. If that leaves no O or no metal, the most changed one is added, which is that within 4 Å whose 1s level the defect moves most, up or down. In, Ga and Zn count as bonded to O within 2.65, 2.35 and 2.5 Å, and to H within 2.45, 2.2 and 2.25, and H to O within 1.3.", "film's_making": "The film is modelled by 8 cubic, periodic and stoichiometric cells of 174 atoms, with no surface and no hydrogen of their own. A learned potential cooled each from a melt, at 10 K/ps from 1,900 to 700 K, at no pressure. r²SCAN relaxed the cells to zero pressure, though a cube keeps a shear stress of about 1 GPa, and aged them: it put a vacancy (neutral, and +2) or a proton at each O, or a hydride beside each metal atom, relaxed, undid that and relaxed again, and kept any form that was over 0.04 eV lower with no O–O or metal–metal bond. A wider search can still find lower ones. A sputtered or ALD film isn't made so, and its structure may differ.", "known_errors": "An initial-state shift can have the wrong sign beside a defect: in our first 450 or so defects, r²SCAN's hole added 0.4 to 1.0 eV at a hydroxyl, and took 0.3 to 1.0 eV from a metal with trapped electrons, 0.2 ± 0.1 from a hydride's metal and 0.1 ± 0.2 from an O beside a vacancy. Beside a charged defect that was alone, with no free carriers, the shifts would be roughly 0.2 eV higher for each positive charge and lower for each negative one, which can be 100% of them, and that isn't added. The few drawn atoms leave the zero of the shifts with a hole unsure by about 0.04 eV, or 8% of a shift of 0.5 eV. In five defects' cells, a cutoff of 600 eV or four k-points moved r²SCAN's shifts by at most 0.01 eV, or 2% of their mean size. Between gases, such shifts were within about 5% of those of PySCF with all electrons, though each metal had only two or three gases. No larger cell was tried, and no second code has repeated a film.", "lab_check": "Against hydroxyls' measured O 1s shifts in eight crystalline hydroxides and oxyhydroxides, r²SCAN's were 14% (0.16 eV) off on average, mostly too small, which passes our bar of 25%. LAK's and HSE06's were 12% off. In amorphous InGaZnO₄, ZnGa₂O₄ and ZnAl₂O₄, seven separations of O 1s from a metal's line, less the same in that metal's own oxide, were 92% (0.23 eV) off in r²SCAN, which misses that bar, though the sources themselves scatter by 0.1 to 0.3 eV. The shifts of metal–metal bonds in GaSe and InSe had the right sign and were 33% too small, but are too few for a test. No shift at a vacancy or a hydride was checked.", "series": "XPS shifts: added H atoms in amorphous Ga–Zn oxide (Ga:Zn = 5:1)", "cell": {"name": "cell 6, site 142", "atoms_with_no_defect": "Ga60 Zn12 O102", "side_Å": 12.78, "film's_density_g/cm³": 5.2}, "charge": "−1", "hydrogen_is": "H on metal", "atoms_within_4_Å_of_the_defect_or_described_below,_by_their_numbers_in_this_cell,_xyz_in_Å": "H 174: 0.00 0.00 0.00; Ga 15: -1.46 0.29 0.35; Zn 63: 1.13 1.00 -1.55; O 75: 2.24 -0.53 -0.80; O 116: -0.22 -0.77 -2.50; O 155: 1.53 1.57 1.52; Ga 23: 2.57 0.11 0.93; O 142: -1.68 1.47 1.78; O 114: -0.57 2.06 -1.94; O 101: -2.66 -1.09 0.66; O 98: -2.69 0.65 -1.10; Ga 41: -0.01 -2.45 -1.70; O 123: -0.96 -1.12 2.75; O 109: 0.63 -3.10 -0.07; Ga 58: -1.76 0.76 -2.74; O 170: 2.48 2.21 -0.73; Ga 4: -1.12 0.57 3.36; O 149: 2.55 -1.22 2.21; Zn 68: 0.87 -1.72 3.04; O 136: -1.66 -3.25 -1.18", "about_this_form": ["This form came from a search for H on metal, which usually isn't the lowest at this charge: in r²SCAN a hydroxyl beside a metal–metal bond is often lower.", "The film doesn't go back once this defect is undone, so its changes include a lasting rearrangement."], "atoms": [{"line": "O 1s of atom 75", "is": "the most changed O within 4 Å", "neighbours_(and_how_many_O_each_metal_has)": "Ga at 1.83 Å (4 O), Ga at 1.87 Å (4 O), Zn at 2.04 Å (5 O)", "from_the_defect_Å": 2.43, "in_the_perfect_film": "Ga at 1.79 Å (4 O), Ga at 1.82 Å (4 O), Zn at 2.09 Å (6 O)", "moved_from_there_Å": 0.34, "initial-state_shift_in_r²SCAN_eV": -0.18, "of_which_the_change_from_the_perfect_film_eV": 0.44, "shift_with_the_hole_eV": {"r²SCAN": -0.21, "LAK": -0.23, "HSE06": -0.22}}, {"line": "Ga 2p of atom 15", "is": "the nearest metal to an H on metal", "neighbours": "O at 1.86, 1.87 and 1.93 Å; H at 1.53 Å; nearest metal Ga at 2.81 Å", "from_the_defect_Å": 1.53, "in_the_perfect_film": "O at 1.82, 1.87, 1.89 and 1.94 Å; nearest metal Ga at 2.87 Å", "moved_from_there_Å": 0.19, "initial-state_shift_in_r²SCAN_eV": 0.09, "of_which_the_change_from_the_perfect_film_eV": -0.13, "shift_with_the_hole_eV": {"r²SCAN": 0.01, "LAK": -0.02, "HSE06": -0.01}}], "other_atoms_within_4_Å": {"columns": "the atom (and its neighbours), its distance from the defect in Å, its initial-state shift in r²SCAN, and the change in that from the perfect film, in eV", "rows": ["Zn 63 (5 O and 1 H, was 6 O) 2.17 0.11 0.57", "O 116 (Ga3Zn) 2.62 0.03 0.09", "O 155 (Ga3, was Ga2Zn) 2.67 -0.68 -0.29", "Ga 23 (4 O) 2.74 -0.46 -0.41", "O 142 (Ga3) 2.86 0.34 0.04", "O 114 (Ga2Zn2) 2.89 -0.27 0.19", "O 101 (Ga3) 2.95 -0.28 -0.07", "O 98 (Ga3) 2.97 0.04 0.02", "Ga 41 (4 O) 2.98 0.06 0.11", "O 123 (Ga2Zn) 3.12 -0.46 0.08", "O 109 (Ga3) 3.17 -0.24 0.01", "Ga 58 (6 O) 3.35 -0.12 0.10", "O 170 (Ga2Zn) 3.40 -0.42 -0.39", "Ga 4 (4 O) 3.59 -0.37 -0.08", "O 149 (GaZn2) 3.59 -0.49 -0.26", "Zn 68 (4 O) 3.60 -0.57 -0.08", "O 136 (Ga3) 3.83 0.04 0.07"]}, "initial-state_shifts_in_r²SCAN_of_the_cell's_102_O": {"mean_change_from_the_perfect_film_of_the_12_within_4_Å_eV": -0.01, "greatest_eV": {"here": 1.22, "at_the_same_sites_in_the_perfect_film": 1.24}, "number_over_+0.8_eV": {"here": 5, "at_the_same_sites_in_the_perfect_film": 4}}, "rough_addition_to_the_shifts_beside_the_defect_if_it_were_alone,_with_no_background_or_free_carriers,_as_a_point_charge_in_the_film's_calculated_static_permittivity_eV": -0.24, "mean_seconds_for_one_hole_on_16_vCPUs,_with_the_last_two_starting_from_r²SCAN's_orbitals": {"the start in PBEsol": 270, "r²SCAN": 314, "LAK": 321, "HSE06": 2755}, "run_times": ["r²SCAN ground state, with core levels and field gradients, in VASP, 2 runs (174 to 175 atoms): 408 to 749 s each on 16 vCPUs (AMD EPYC, Intel Xeon).", "single points with a core hole in r²SCAN, then LAK, then HSE06, in VASP, 2 runs (175 atoms): 3,445 to 3,881 s each on 16 vCPUs (AMD EPYC).", "LAK ground state, with core levels and field gradients, in VASP (175 atoms): 616 s on 16 vCPUs (AMD EPYC).", "HSE06 ground state, with core levels and field gradients, in VASP (175 atoms): 3,259 s on 16 vCPUs (AMD EPYC)."]}